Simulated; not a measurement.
{"formula": "Pd9PtBi2", "space_group": "P4/mmm", "property": "orbital make-up of the electronic states", "method": {"name": "r²SCAN, with Löwdin's projections of the states", "program": "our DFT code", "known_error": "In our tests on 61 crystals, our DFT code and VASP agreed within 0.05 eV on a centre and 1 point on a share nine times in ten, but another choice of orbitals often changes a share by 10 to 60% of itself, and typically moves a centre by 0.1 eV, or by 0.3 for an early metal's d and 0.7 for a metal's p."}, "notes": ["Our DFT code projects the states on free atoms' orbitals, made orthogonal by Löwdin's method, and our own script averages over energy, so counts and shares are approximate.", "A shell's centre is the mean energy of the middle 80% of its filled states, over all its element's atoms, and its marks are the means around their 10% and 90% points. Its count includes its share of the bonds, so a formally empty shell has one too.", "Energies are from the Fermi level, and states are counted down to −12 eV, or −17 for Bi 6s and Bi 6p. A shell may have gaps between its marks, so its centre is a mean and needn't be a level. Weight in a distant band can pull a mark far out, and the centre too.", "Densities of states are of both spins, and are converged to about 5%, except beside narrow peaks and in dips. Those at the Fermi level are averaged over about 0.1 eV, so beside a steep edge they take in its tail.", "The rest of the states lies in shells that aren't named, such as most elements' outer s, or in no orbital, as between the atoms. Most metals' empty p shells aren't projected on, so their neighbours' counts and shares take in part of that weight.", "These states are calculated without spin–orbit coupling, which would split Bi 6p and Pt 5d."], "structure": {"cell": {"a": 4.043, "c": 12.069}, "sites": [["Pd", "1a", 0, 0, 0], ["Pd", "2e", 0, 0.5, 0.5], ["Pd", "2g", 0, 0, 0.3328], ["Pd", "4i", 0, 0.5, 0.1587], ["Pt", "1c", 0.5, 0.5, 0], ["Bi", "2h", 0.5, 0.5, 0.322]], "relaxed_in": "r²SCAN", "starting_structure": "a calculated one from the Alexandria database"}, "values": {"filled_shells": {"Pd 4d": {"electrons_per_atom": 9.3, "centre_eV": -2.54, "lower_mark_eV": -4.5, "upper_mark_eV": -0.7}, "Pt 5d": {"electrons_per_atom": 9.0, "centre_eV": -2.4, "lower_mark_eV": -4.6, "upper_mark_eV": -0.3}, "Bi 6s": {"electrons_per_atom": 1.7, "centre_eV": -11.28, "lower_mark_eV": -12.5, "upper_mark_eV": -2.7}, "Bi 6p": {"electrons_per_atom": 2.9, "centre_eV": -4.49, "lower_mark_eV": -6.0, "upper_mark_eV": -1.3}}, "states_at_the_fermi_level_per_eV_per_atom": 0.63, "mean_states_per_eV_per_atom_in_ranges_from_the_fermi_level": {"−1.5 to 0 eV": 1.43, "−0.3 to 0 eV": 1.52, "0 to 0.3 eV": 0.43, "0 to 1.5 eV": 0.4}, "shares_at_the_fermi_level_percent": {"Pd 4d": 67, "Pt 5d": 17, "Bi 6p": 7, "Bi 6s": 2, "the rest": 7}, "states_at_the_fermi_level_per_eV_per_atom_of_its_element": {"Pd 4d": 0.56, "Pt 5d": 1.31, "Bi 6s": 0.067, "Bi 6p": 0.26}}, "ground_state": {"method": "r²SCAN", "program": "our DFT code", "energy_above_hull_meV_per_atom": 22, "magnetic_order": "none"}, "notes_on_the_results": {"notes": ["Within 1.5 eV of the Fermi level the density of states, per eV and atom and averaged over about 0.1 eV, is highest (2.22) at the lower end of that range. Within 1.5 eV of the Fermi level it is lowest (0.28) at +0.55 eV."]}, "run_times": {"this_property": ["Our DFT code, r²SCAN single point with density of states (12 atoms, 243 k-points, 1,536-point k-mesh for the density of states): 19 s on 16 vCPUs (AMD EPYC)."]}}